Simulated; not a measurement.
{"material": "amorphous Lu₀.₆La₀.₄O₁.₅ on 4H-SiC", "family": "amorphous insulators on GaN and silicon carbide", "design": {"channel": "4H-SiC", "host": "Lu", "guest": "La", "share": 0.4, "nitrogen": 0}, "what": "one cell of amorphous Lu₀.₆La₀.₄O₁.₅", "formula": "La15Lu23O57", "method": "Quenched from the melt with the learned potential PET-MAD, which also gave the vibrations, and relaxed with its cell in r²SCAN (our DFT code). The gap with vibrations is from one snapshot, so its difference from the gap at rest is noisy. A gap is at Γ. It passes over one filled level for every 20 anions, and up to as many empty ones that are spread over fewer than ten atoms. The optical permittivity is from r²SCAN in VASP.", "check_against_measurements": {"summary": "Barriers for holes were compared with 18 photoemission values from three groups, mostly of simple oxides on GaN. A change of insulator within one group's values was 0.63 eV off, against 1.03 eV for predicting no change, but among the metal oxides alone it was hardly better than predicting no change. Barriers for electrons failed the same check (1.6 eV off, no better than no change), and oxynitrides, the interface's own dipole and the other properties are unchecked.", "properties": {"barrier for holes": {"bar": "missed, with an error in a change of 0.63 eV, where 0.5 was allowed and predicting no change gives 1.03", "least_change_taken_as_resolved": "0.65 eV"}}, "failed": {"barrier for electrons": "an error in a change of 1.63 eV, against a bar of 0.50 and 1.60 for predicting no change"}}, "known_limit": "Against 12 measured cases on GaN and SiC, ten of this method's conduction edges were within about 0.8 eV, as often high as low. MgO's was about 3 eV too low, and that of an oxide of Al and Ti 1.5 eV too high. So a change in the barrier for electrons between insulators was no better than predicting none.", "caveats": ["By our own rule, a cell is partly crystallised if its cations' strongest Bragg peak is over half a perfect crystal's. Glassy ones have 0.15 to 0.4 of it, and some lie between.", "The hybrid's gaps of these glasses can miss those of real films by about 2 eV either way. Silica's is 9.9 eV against a measured 8.9 (Afanas'ev and Stesmans, 2000), and MgO's barriers on GaN are 2.3 eV for holes and 0.1 for electrons, against a measured 1.2 and 2.8 (Supardan and colleagues, 2019)."], "quench_ps": 14.1, "partly_crystallised": false, "density_g_cm3": 7.534, "optical_permittivity_zz": 3.728, "gap_ev": {"r2scan": 3.637, "hse06": 4.726, "dielectric_dependent_pbe0": 5.624, "dielectric_dependent_pbe0_with_vibrations": 5.517}, "cations": {"La": {"anions_around": 6.467, "median_bond_angstrom": 2.462}, "Lu": {"anions_around": 5.739, "median_bond_angstrom": 2.204}}, "largest_force_left_ev_angstrom": 0.039, "structure_from_learned_potential": {"lattice_angstrom": [[11.489, 0.0, 0.0], [0.0, 11.489, 0.0], [0.0, 0.0, 11.489]], "sites_fractional": [["O", 0.2175, 0.4246, 0.1904], ["O", 0.9909, 0.8014, 0.9557], ["Lu", 0.8287, 0.2572, 0.8243], ["La", 0.8627, 0.9179, 0.6034], ["La", 0.605, 0.7396, 0.0721], ["O", 0.9658, 0.1472, 0.9014], ["Lu", 0.0335, 0.4714, 0.8311], ["O", 0.5374, 0.0541, 0.3162], ["La", 0.6899, 0.024, 0.1781], ["Lu", 0.5855, 0.9514, 0.4628], ["Lu", 0.622, 0.4712, 0.8092], ["La", 0.9474, 0.1239, 0.3699], ["O", 0.6402, 0.2461, 0.1764], ["O", 0.0995, 0.9891, 0.3674], ["La", 0.1333, 0.8043, 0.797], ["Lu", 0.2941, 0.7652, 0.5235], ["Lu", 0.9208, 0.7116, 0.106], ["O", 0.3045, 0.1574, 0.6506], ["O", 0.56, 0.0674, 0.6335], ["O", 0.9282, 0.585, 0.9716], ["O", 0.0865, 0.1668, 0.5492], ["Lu", 0.0719, 0.8008, 0.3584], ["Lu", 0.8535, 0.6848, 0.8349], ["O", 0.0304, 0.6551, 0.2421], ["O", 0.7875, 0.0991, 0.7151], ["La", 0.3314, 0.5739, 0.2874], ["O", 0.6994, 0.3545, 0.9358], ["O", 0.8102, 0.2918, 0.4539], ["Lu", 0.0592, 0.5607, 0.5581], ["O", 0.4612, 0.3743, 0.8554], ["O", 0.7606, 0.0396, 0.4622], ["La", 0.7254, 0.3965, 0.3027], ["Lu", 0.5091, 0.4763, 0.5084], ["Lu", 0.0441, 0.4578, 0.2843], ["Lu", 0.6236, 0.7289, 0.7037], ["O", 0.8891, 0.3923, 0.1821], ["La", 0.2907, 0.382, 0.0106], ["O", 0.3849, 0.6121, 0.4844], ["O", 0.5093, 0.9441, 0.0749], ["Lu", 0.9767, 0.2393, 0.0792], ["Lu", 0.225, 0.0509, 0.4873], ["La", 0.4023, 0.8856, 0.2523], ["Lu", 0.4651, 0.2426, 0.6895], ["O", 0.6816, 0.5258, 0.4618], ["O", 0.396, 0.9218, 0.4864], ["O", 0.6758, 0.3319, 0.6927], ["O", 0.931, 0.3633, 0.9489], ["O", 0.761, 0.5867, 0.7068], ["O", 0.2782, 0.0215, 0.1662], ["O", 0.9978, 0.948, 0.7585], ["O", 0.2476, 0.9848, 0.8701], ["O", 0.4377, 0.694, 0.1634], ["O", 0.524, 0.5722, 0.6877], ["Lu", 0.6387, 0.0128, 0.8052], ["La", 0.3818, 0.9586, 0.7135], ["O", 0.1601, 0.2313, 0.0335], ["O", 0.4021, 0.2195, 0.0904], ["Lu", 0.7022, 0.1859, 0.5639], ["O", 0.2025, 0.515, 0.8978], ["O", 0.5331, 0.8568, 0.8001], ["O", 0.9217, 0.3698, 0.7108], ["O", 0.785, 0.847, 0.0901], ["Lu", 0.808, 0.4455, 0.5827], ["O", 0.89, 0.0908, 0.1633], ["O", 0.6188, 0.8374, 0.3039], ["O", 0.2576, 0.7677, 0.3356], ["O", 0.7696, 0.847, 0.7873], ["O", 0.7592, 0.6074, 0.1749], ["O", 0.283, 0.2052, 0.3869], ["O", 0.1608, 0.4631, 0.4305], ["O", 0.6772, 0.8113, 0.5519], ["O", 0.8988, 0.8271, 0.4223], ["O", 0.1494, 0.4398, 0.6726], ["O", 0.9215, 0.518, 0.4452], ["La", 0.8879, 0.9716, 0.9446], ["Lu", 0.8029, 0.4731, 0.0358], ["O", 0.551, 0.276, 0.4982], ["O", 0.3086, 0.739, 0.711], ["O", 0.6851, 0.6106, 0.9262], ["La", 0.7527, 0.703, 0.3769], ["O", 0.1964, 0.9358, 0.6294], ["Lu", 0.2132, 0.3183, 0.537], ["La", 0.3267, 0.5363, 0.7359], ["Lu", 0.5727, 0.2349, 0.9944], ["La", 0.1125, 0.1127, 0.7548], ["O", 0.0538, 0.254, 0.263], ["O", 0.1136, 0.7274, 0.5216], ["O", 0.0065, 0.637, 0.7376], ["O", 0.7041, 0.0978, 0.961], ["La", 0.4738, 0.2403, 0.3111], ["O", 0.4837, 0.1209, 0.8571], ["O", 0.3753, 0.3843, 0.6071], ["Lu", 0.2176, 0.1912, 0.2085], ["Lu", 0.3656, 0.0458, 0.0059], ["O", 0.4936, 0.4449, 0.3211]]}, "structure_after_r2scan": {"lattice_angstrom": [[12.11, 0.182, 0.219], [0.182, 11.441, -0.28], [0.219, -0.28, 11.181]], "sites_fractional": [["O", 0.2643, 0.3877, 0.1883], ["O", 0.0241, 0.8391, 0.9727], ["Lu", 0.8445, 0.276, 0.8042], ["La", 0.865, 0.9258, 0.5985], ["La", 0.6096, 0.7255, 0.0958], ["O", 0.9563, 0.1557, 0.894], ["Lu", 0.0403, 0.4921, 0.8427], ["O", 0.5299, 0.0473, 0.3191], ["La", 0.6791, 0.0159, 0.1742], ["Lu", 0.5915, 0.9447, 0.4587], ["Lu", 0.6253, 0.4694, 0.8122], ["La", 0.925, 0.1304, 0.3466], ["O", 0.6272, 0.2315, 0.1777], ["O", 0.0596, 0.9827, 0.3879], ["La", 0.1266, 0.8108, 0.7847], ["Lu", 0.2936, 0.7622, 0.5253], ["Lu", 0.9514, 0.7394, 0.0971], ["O", 0.3063, 0.1688, 0.6837], ["O", 0.5626, 0.0711, 0.6235], ["O", 0.9249, 0.6045, 0.9757], ["O", 0.0982, 0.1837, 0.5831], ["Lu", 0.0718, 0.7886, 0.3733], ["Lu", 0.8336, 0.6875, 0.8348], ["O", 0.0268, 0.6489, 0.2425], ["O", 0.7817, 0.107, 0.7084], ["La", 0.333, 0.5617, 0.284], ["O", 0.7122, 0.3509, 0.9366], ["O", 0.8052, 0.2917, 0.4434], ["Lu", 0.0472, 0.5615, 0.5719], ["O", 0.4778, 0.3687, 0.8576], ["O", 0.7599, 0.0402, 0.4402], ["La", 0.7015, 0.39, 0.2912], ["Lu", 0.5052, 0.4724, 0.5093], ["Lu", 0.0168, 0.4628, 0.2967], ["Lu", 0.6189, 0.7235, 0.6836], ["O", 0.8813, 0.3908, 0.1827], ["La", 0.2985, 0.359, 0.9879], ["O", 0.3709, 0.5967, 0.4877], ["O", 0.5098, 0.9273, 0.0803], ["Lu", 0.9778, 0.2461, 0.0696], ["Lu", 0.1884, 0.0567, 0.4824], ["La", 0.3991, 0.8827, 0.2597], ["Lu", 0.4607, 0.2411, 0.6904], ["O", 0.673, 0.527, 0.4642], ["O", 0.4252, 0.884, 0.4898], ["O", 0.7003, 0.34, 0.6878], ["O", 0.941, 0.376, 0.9418], ["O", 0.7511, 0.5942, 0.7024], ["O", 0.2917, 0.0327, 0.1775], ["O", 0.0012, 0.9554, 0.7476], ["O", 0.2603, 0.986, 0.8739], ["O", 0.4377, 0.6863, 0.1741], ["O", 0.5227, 0.5678, 0.6938], ["Lu", 0.6398, 0.0088, 0.7947], ["La", 0.3863, 0.9615, 0.7072], ["O", 0.1579, 0.2257, 0.0157], ["O", 0.414, 0.2122, 0.0798], ["Lu", 0.6968, 0.1885, 0.5554], ["O", 0.2039, 0.5144, 0.9132], ["O", 0.5375, 0.8597, 0.7828], ["O", 0.9291, 0.4072, 0.7008], ["O", 0.7982, 0.8314, 0.0781], ["Lu", 0.8047, 0.4489, 0.5731], ["O", 0.8839, 0.0996, 0.148], ["O", 0.6331, 0.8302, 0.2902], ["O", 0.251, 0.7712, 0.3389], ["O", 0.7721, 0.8539, 0.784], ["O", 0.722, 0.5756, 0.1917], ["O", 0.2704, 0.2004, 0.394], ["O", 0.1396, 0.4537, 0.4303], ["O", 0.6871, 0.8126, 0.5435], ["O", 0.9044, 0.8024, 0.4364], ["O", 0.155, 0.4633, 0.6811], ["O", 0.9155, 0.5295, 0.4459], ["La", 0.8831, 0.9808, 0.9368], ["Lu", 0.8079, 0.4822, 0.0367], ["O", 0.5505, 0.2798, 0.4988], ["O", 0.3064, 0.7425, 0.7179], ["O", 0.6924, 0.6023, 0.934], ["La", 0.7617, 0.6927, 0.3761], ["O", 0.2124, 0.9395, 0.617], ["Lu", 0.2127, 0.3269, 0.5475], ["La", 0.3282, 0.5472, 0.7432], ["Lu", 0.5805, 0.2317, 0.9896], ["La", 0.1301, 0.1162, 0.7844], ["O", 0.049, 0.2583, 0.2547], ["O", 0.1168, 0.7223, 0.5394], ["O", 0.9955, 0.6524, 0.7496], ["O", 0.6915, 0.0775, 0.9664], ["La", 0.4572, 0.2313, 0.3054], ["O", 0.4908, 0.1154, 0.8558], ["O", 0.372, 0.3845, 0.6108], ["Lu", 0.2127, 0.2073, 0.2069], ["Lu", 0.3816, 0.036, 0.0085], ["O", 0.4905, 0.4352, 0.3184]]}, "run_times": ["r²SCAN and HSE06 on the channel's crystal in our DFT code (8 atoms): 8 s on 16 vCPUs (Intel Xeon).", "melt, quench and vibrations of the glass with PET-MAD, 6 runs (95 atoms): 1,425 to 1,650 s each on 4 vCPUs (AMD EPYC).", "r²SCAN relaxation of the glass in our DFT code, 6 runs (95 atoms): 229 to 767 s each on 16 vCPUs (AMD EPYC, Intel Xeon).", "levels of the glass in our DFT code, once with HSE06 and twice with dielectric-dependent PBE0, 6 runs (95 atoms): 422 to 898 s each on 16 vCPUs (AMD EPYC).", "melt and quench of the insulator on the channel with PET-MAD, 10 runs (270 atoms): 1,257 to 2,794 s each on 16 vCPUs (AMD EPYC).", "r²SCAN relaxation of the stack in our DFT code, 10 runs (366 atoms): 261 to 1,275 s each on 16 vCPUs (AMD EPYC, Intel Xeon)."]}